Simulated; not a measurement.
{"formula": "Nb3Rh", "space_group": "Pm-3n", "property": "plasma frequency and Fermi velocity", "method": {"name": "r²SCAN", "program": "The DFT code and BoltzTraP2 26.3.1", "known_error": "In our tests on 28 metals, its plasma frequencies missed the measured ones by 13% in the median and were mostly too high, most of all in the magnets Fe and FeSn, at 1.7 and 2.6 times the measured."}, "notes": ["BoltzTraP2 interpolated the bands from 70 irreducible k-points. The sums over the Fermi surface are at 300 K, without spin–orbit coupling. The plasma frequency is Drude's, unscreened. All electrons are taken to have one mean free path λ, which isn't calculated. Correlations that make electrons heavier are left out."], "structure": {"cell": {"a": 5.149}, "sites": [["Nb", "6c", 0.25, 0, 0.5], ["Rh", "2a", 0, 0, 0]], "relaxed_in": "r²SCAN", "starting_structure": "a measured one from the Crystallography Open Database"}, "values": {"plasma_frequency_eV": 3.78, "rms_fermi_velocity_1e5_m_per_s": 4.14, "resistivity_times_mean_free_path_1e-16_ohm_m2": 15.0}, "ground_state": {"method": "r²SCAN", "program": "dft", "energy_above_hull_meV_per_atom": 0, "magnetic_order": "none"}, "run_times": {"this_property": ["r²SCAN single point with band energies, 2 runs (8 atoms, 500 k-points): 6 s (bands at 35 k-points) and 8 s (bands at 70 k-points) on 4 vCPUs (AMD EPYC).", "r²SCAN single point with band energies (8 atoms, 500 k-points, bands at 320 k-points): 14 s on 16 vCPUs (AMD EPYC).", "BoltzTraP2, band interpolation and Boltzmann transport, 2 runs (8 atoms, 9 bands): 6 s (35 irreducible k-points) and 7 s (70 irreducible k-points) on 4 vCPUs (AMD EPYC).", "Together these used 5.5 vCPU-minutes."]}}